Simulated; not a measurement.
{"formula": "BaSrNi2P2", "space_group": "P-3m1", "property": "relaxed structure and formation energy", "method": {"name": "r²SCAN", "program": "dft", "known_error": "On compounds other than oxides and halides in our tests, it missed measured formation enthalpies by 0.06 eV per atom and volumes by 1.6% on average. Its competing phases and elements may have used any of our builds. Put on one zero, their energies agreed within 0.13 meV per atom in nine of ten, but about one magnetic run in fifty ended in another state."}, "notes": ["A learned potential took the relaxation's first steps, and DFT finished it. No distortion of lower symmetry was looked for, except any that an order of spins or orbitals brings, so the crystal may be unstable against one.", "The hull is built from a list of measured and predicted phases of these elements, in the same method. Most of those were relaxed by a learned potential and then loosely by DFT, which in a few left the potential's cell as it was.", "In our tests the cohesive energies of 22 transition metals missed by 0.4 eV per atom on average, and a compound carries its elements' errors in proportion.", "The states at the Fermi level are averaged over about 0.1 eV.", "Our list of phases has no other structure of this formula, so none was compared."], "caution": "Some of these results are doubtful; see the notes after them.", "values": {"formation_energy_eV_per_atom": -0.902, "energy_above_hull_meV_per_atom": 109, "cohesive_energy_eV_per_atom": 4.22, "band_gap_eV": 0.0, "states_at_fermi_level_per_eV_per_atom": 0.7, "unenhanced_sommerfeld_coefficient_mJ_per_K2_per_mol_of_atoms": 1.64, "density_g_per_cm3": 5.35, "volume_Å3_per_atom": 20.9, "magnetic_order": "ferromagnetic", "kind_of_order_is_decided_in_this_method": false, "net_moment_μB_per_formula_unit": 0.24, "dimensions_of_bonding": 3, "is_polar": false, "nearest_neighbours_Å": {"Ni–P": 2.27, "Sr–P": 3.18, "Ba–Ni": 3.32}, "neighbours": {"Ba": "6 Ni at 3.32 Å, 6 P at 3.34 Å and 6 Ba at 3.94 Å", "Sr": "6 P at 3.18 Å [SrP₆ octahedron, angles 76 to 104°]", "Ni": "3 P at 2.27 Å, 3 Sr at 3.20 Å and 3 Ba at 3.32 Å [NiP₃ trigonal plane]", "P": "3 Ni at 2.27 Å, 3 Sr at 3.18 Å and 3 Ba at 3.34 Å [PNi₃Sr₃Ba₃ tricapped trigonal prism]"}, "shortest_distances_of_other_pairs_Å": {"Sr–Sr": 3.94, "Ni–Ni": 3.94}, "lowest_mixture_of_other_formulas": [{"formula": "BaNiP", "space_group": "Cmce", "share_of_atoms": 0.5, "formation_energy_eV_per_atom": -1.016, "structure_is_by_analogy": true}, {"formula": "SrNiP", "space_group": "Cmce", "share_of_atoms": 0.5, "formation_energy_eV_per_atom": -1.005, "structure_is_by_analogy": true}], "energy_above_that_mixture_meV_per_atom": 109}, "structure": {"cell": {"a": 3.937, "c": 9.345}, "sites": [["Ba", "1a", 0, 0, 0], ["Sr", "1b", 0, 0, 0.5], ["Ni", "2d", "1/3", "2/3", 0.2588], ["P", "2d", "1/3", "2/3", 0.7382]], "relaxed_in": "r²SCAN", "before_relaxation": {"source": "a calculated one from the Alexandria database", "space_group": "P-3m1", "cell": {"a": 3.966, "c": 9.359}, "sites": [["Ba", "1a", 0, 0, 0], ["Sr", "1b", 0, 0, 0.5], ["Ni", "2d", "1/3", "2/3", 0.2599], ["P", "2d", "1/3", "2/3", 0.7383]]}}, "notes_on_the_results": {"notes": ["Through its 6 P, Ba shares faces with 2 Sr, edges with 6 Ba and 6 Ni, and corners with 12 Sr and 6 Ni. Through its 6 P, Sr shares faces with 2 Ba, edges with 6 Sr and 6 Ni, and corners with 12 Ba and 6 Ni. Through its 3 P, Ni shares edges with 3 Ba and 3 Sr, and corners with 3 Ba, 3 Sr and 6 Ni (Ni–P–Ni 120°).", "The formation energy is relative to bcc Ba, fcc Sr (ferromagnetic in r²SCAN, unlike the real metal; the moments lower that metal by about 8 meV per Sr atom), ferromagnetic fcc Ni and black P (measured enthalpies usually start from red P or else from white P, which lies higher).", "The magnetic order is undecided, since the lowest states are too close to rank with confidence. DFT often gives a metal weak moments that the real one lacks, so this one's may not be real."]}, "run_times": {"relaxation_and_ground_state": ["The learned potential PET-OMat, first guess at the structure, which DFT may not use (6 atoms): 7 s on 4 vCPUs (AMD EPYC).", "r²SCAN single point, 9 runs (6 atoms): from 10 s (72 k-points, spin-polarised) to 33 s (882 k-points, spin-polarised) on 4 vCPUs (Intel Xeon), summing to 2.6 min.", "r²SCAN single point, 4 runs (12 atoms, spin-polarised, light settings): from 5 s to 19 s (both of those: 225 k-points) on 16 vCPUs, summing to 52 s.", "r²SCAN relaxation, 2 runs (6 atoms, 400 k-points, spin-polarised, 4 steps): 8 to 9 s each on 16 vCPUs (AMD EPYC).", "r²SCAN single point with band energies (6 atoms, 882 k-points, bands at 235 k-points, spin-polarised): 11 s on 16 vCPUs (AMD EPYC).", "Together these used 32 vCPU-minutes."]}}